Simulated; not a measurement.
{"formula": "Zr7Bi2", "space_group": "P-62m", "property": "orbital make-up of the electronic states", "method": {"name": "r²SCAN, with Löwdin's projections of the states", "program": "our DFT code", "known_error": "In our tests on 61 crystals, our DFT code and VASP agreed within 0.05 eV on a centre and 1 point on a share nine times in ten, but another choice of orbitals often changes a share by 10 to 60% of itself, and typically moves a centre by 0.1 eV, or by 0.3 for an early metal's d and 0.7 for a metal's p."}, "notes": ["Our DFT code projects the states on free atoms' orbitals, made orthogonal by Löwdin's method, and our own script averages over energy, so counts and shares are approximate.", "A shell's centre is the mean energy of the middle 80% of its filled states, over all its element's atoms, and its marks are the means around their 10% and 90% points. Its count includes its share of the bonds, so a formally empty shell has one too.", "Energies are from the Fermi level, and states are counted down to −17 eV. A shell may have gaps between its marks, so its centre is a mean and needn't be a level. Weight in a distant band can pull a mark far out, and the centre too.", "Densities of states are of both spins, and are converged to about 5%, except beside narrow peaks and in dips. Those at the Fermi level are averaged over about 0.1 eV, so beside a steep edge they take in its tail.", "The rest of the states lies in shells that aren't named, such as most elements' outer s, or in no orbital, as between the atoms. Most metals' empty p shells aren't projected on, so their neighbours' counts and shares take in part of that weight.", "These states are calculated without spin–orbit coupling, which would split Bi 6p."], "values": {"filled_shells": {"Zr 4d": {"electrons_per_atom": 3.1, "centre_eV": -1.58, "lower_mark_eV": -3.7, "upper_mark_eV": -0.4}, "Bi 6s": {"electrons_per_atom": 1.6, "centre_eV": -11.77, "lower_mark_eV": -12.2, "upper_mark_eV": -10.1}, "Bi 6p": {"electrons_per_atom": 3.7, "centre_eV": -3.53, "lower_mark_eV": -4.9, "upper_mark_eV": -1.5}}, "states_at_the_fermi_level_per_eV_per_atom": 0.7, "mean_states_per_eV_per_atom_in_ranges_from_the_fermi_level": {"−1.5 to 0 eV": 0.93, "−0.3 to 0 eV": 0.67, "0 to 0.3 eV": 0.86, "0 to 1.5 eV": 0.84}, "shares_at_the_fermi_level_percent": {"Zr 4d": 89, "Bi 6p": 4, "the rest": 7}, "states_at_the_fermi_level_per_eV_per_atom_of_its_element": {"Zr 4d": 0.8, "Bi 6s": 0.006, "Bi 6p": 0.11}}, "structure": {"cell": {"a": 7.923, "c": 3.937}, "sites": [["Zr", "1a", 0, 0, 0], ["Zr", "3f", 0.4028, 0, 0], ["Zr", "3g", 0.7515, 0, 0.5], ["Bi", "2d", "1/3", "2/3", 0.5]], "relaxed_in": "r²SCAN", "starting_structure": "a calculated one from the Open Quantum Materials Database"}, "ground_state": {"method": "r²SCAN", "program": "our DFT code", "energy_above_hull_meV_per_atom": 67, "magnetic_order": "none"}, "notes_on_the_results": {"notes": ["Within 1.5 eV of the Fermi level the density of states, per eV and atom and averaged over about 0.1 eV, is highest (1.53) at −0.80 eV. It stays above half of that from −1.18 to −0.63 eV. Within 1.5 eV of the Fermi level it is lowest (0.50) at +0.50 eV."]}, "run_times": {"this_property": ["Our DFT code, r²SCAN single point with density of states (9 atoms, 225 k-points, 1,700-point k-mesh for the density of states): 27 s on 16 vCPUs (AMD EPYC)."]}}